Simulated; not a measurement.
{"subject": "A step of wet etching: the Al–O bond of Al(OH)₂(H₂O)–OAl(OH)₂(H₂O), attacked in water by water, helped by NH₃, with 3 further water molecules", "context": "The cluster is a free molecule that stands for one site of Al₂O₃, with no lattice to hold it. A metal starts with at most four neighbours here, fewer than it has in many solids, and so may react far more easily than its film. Its levels include its uptake of water, which is taken to be fast, so they aren't like for like with a nonmetal's. It can take up only the case's own few waters, which it shares with any second metal, so it may still have too few. The etchant is met in ammonia and the SC-1 clean. Clusters and etchants are crossed systematically, so this needn't be a workable etch, and one step's rate isn't a film's etch rate.", "cluster_smiles": "[OH][Al]([OH])(<-[OH2])[O:2][Al:1]([OH])([OH])<-[OH2]", "etchant_smiles": "[OH2:3].N", "numbered_atoms": "1 is the centre, 2 leaves it, and 3 or an atom like it attacks. Protons on N, O, S and halogens are free to move, so the names are of the starting forms.", "total_charge": 0, "method": {"search": "A learned potential (OrbMol-v2), with a correction for the solvent that we fitted to DFT, searched at random for the complexes, intermediates and saddles, with protons passing directly or by way of the other molecules. It kept only paths on which the named etchant breaks the named bond, though a water may bind the centre too, and which leave the cluster's other bonds whole. So an attack by another of the molecules, on another bond or on a capping group may be faster. It also left out structures with a further bridge to a metal, which can be much lower. Most of that search ran on a quicker network that we taught to copy the potential, which then refined the lowest. A second search tried more of the waters on each metal, and other ways of sharing them and their protons, at the minima and saddles of the likelier paths, and a third did so again at those that then seemed to decide the barrier. DFT converged those that seemed clearly lower, and ωB97M-V chose among them. B3LYP-D4 binds each of a metal's ligands about 10 kJ/mol more weakly than ωB97M-V. That, and its liking for H₃O⁺, were then allowed for in choosing those forms, the paths and the side wells. All structures are closed shells, so no path by way of radicals, or of the solid's own electrons and holes, was searched.", "structures_and_vibrations": "B3LYP-D4 in PySCF, in a C-PCM continuum of water with SMD's radii (but at least 2 Å for metals), then converged the lowest candidates, followed each saddle downhill to both its ends by relaxations in short steps, and gave the vibrations, by differences of its forces. Its basis is def2-SVP on H to F, and def2-TZVP on heavier atoms without the main groups' f functions, with diffuse functions on N, chalcogens and halogens. Every structure, vibration and energy here is from DFT or beyond. ", "energies": "Final energies are single points by PySCF, in the def2-TZVPD basis with density fitting, in SMD's continuum of water at 25 °C, with SMD18's radii for Br and I and at least 2 Å for each metal. Elements past Kr have def2's scalar-relativistic core potentials, and there is no other relativity, no spin–orbit coupling and no counterpoise correction. The second continuum is C-PCM, with 1.2 times the van der Waals radii (1.32 Å for H, and at least 2.4 Å for metals) and no surface tensions. The values in a vacuum are on the same structures. There most ions with two or more negative charges don't bind their last electrons, which only the basis holds in. CCSD(T) is a composite estimate of its basis limit in a vacuum, with ωB97M-V's solvation energy added: Hartree–Fock in quadruple zeta, MP2's correlation extrapolated from triple and quadruple zeta (both by PySCF), and Psi4's DLPNO-CCSD(T) less its local MP2 in triple zeta, with its normal cut-offs, but for a tight one on pairs and looser ones on triples. The bases are jun-cc-pV(n+d)Z for H, B to F and Al to Cl, cc-pwCVnZ for the d block, and aug-cc-pwCVnZ less its highest diffuse shell for the heavier p block, with core potentials from Cu on. The d block's outer cores and the heavier p block's d shells are correlated, and other cores are frozen. On 14 small reactions of ours, the local approximation was 0.014 eV (0.6% of their mean size) from canonical CCSD(T) on average, and at most 0.04 eV (3%), and bound every complex a little too weakly.", "charges_and_bond_orders": "Charges, Wiberg's bond orders (both in intrinsic atomic orbitals) and frontier levels are ωB97M-V's in SMD. Atoms are numbered by their lines in that point's own structure, and angles are in degrees.", "free_energies": "A free energy adds to each method's energy the zero-point and thermal terms of a rigid rotor and harmonic oscillator, with Grimme's free-rotor entropy for soft modes, at 1 mol/L. Each state is the lowest arrangement that was found for it, with no symmetry number or entropy of conformers, so values are for one bond. Changes of conformer and of hydrogen bonds, the moves of protons away from an intermediate's centre or within the reactants' and products' complexes, and a metal's uptake of water are all taken to be fast.", "barriers_and_rates": "The barrier is the largest rise in free energy along the path, from the separate reactants, their complex, or any intermediate that is reached before that rise's top. B3LYP-D4, with estimated thermal terms, judges which minima off the path are so reached. But where such a minimum seemed deep enough to raise the barrier, and its way in lay within about 30 kJ/mol of that top, ωB97M-V at 25 °C settles it for all methods. Every method's barrier is along the path that is lowest by ωB97M-V, which needn't be its own lowest. Rates are Eyring's, with no tunnelling or recrossing. The continuum is that of pure water at 25 °C at every temperature, which is a rough stand-in for a hot or concentrated bath, and its own entropy is counted in the energy. Bringing molecules together costs a gas's entropy here, so a barrier from the separate reactants probably grows too fast with temperature, by roughly 15 kJ/mol in 100 K, and these rates give no reliable activation energy."}, "known_errors": "These calculations missed their check against measurements, in every method. On 31 measured rates of molecules in water, ωB97M-V's barriers are 13 kJ/mol (17%) off on average, which is over a hundredfold in rate. It orders 49 of 53 clearly different pairs of molecules' rates rightly, but its differences are about as far off as the measured ones are large. Against 19 etch rates of Si, Ge and their compounds, each taken as one site's barrier, it's 27 kJ/mol (30%) off, and orders only 16 of 21 clear pairs rightly, so it doesn't predict selectivities. Its 22 activation energies are 30 kJ/mol (51%) too low on average. No molecule tested an oxidation, fluoride's attack on Si, or any bond of Si or Ge but Si–O, and nothing tested HfO₂, ZrO₂, a low-k film or any III–V compound but AlN. For metals, ωB97M-V's barriers are 15 kJ/mol (29%) too low on average for eight exchanges on dissolved Al and Ga. Against nine etch rates of metals' oxides they are 44 (54%) too low, and order only 8 of 14 clear pairs rightly. Water's own path also runs in such a bath, so a barrier above water's doesn't mean that this etchant slows the step. In our own tests, three new searches in place of the one, with an earlier and less thorough way of following them up, moved 102 barriers by 4 kJ/mol (6%) on average, 13 of them by over 10, and by at most 26. Converging and vibrating the structures again in a triple-zeta basis on every atom moved 21 smaller cases' barriers by 1.2 kJ/mol (1.4%) on average, and by at most 4. The forces leave out the grid's response. Adding it, on a finer grid, moved 34 structures' free energies by 0.3 kJ/mol on average (0.4% of a typical barrier), and by at most 3.", "separate_reactants": {"about": "The zero of every level is the cluster alone at 1 mol/L, and the etchant together with its waters at 1 mol/L, each in the continuum. The cluster's form has OH(Al) and OH(Al)(Al) in place of the named form's O(Al)(Al) and OH₂(Al), since none was found that is clearly lower by ωB97M-V. Its metal has taken up no more water there, so the other levels include any that it then binds.", "cluster": {"centre": "Al6", "centre's_charge": 1.58, "centre's_neighbours": [{"atoms": "Al6–O5", "group": "OH(Al), which leaves", "length_ang": 1.843, "bond_order": 0.41, "charge": -0.9, "hydrogen_bonds_accepted": 0}, {"atoms": "Al6–O7", "group": "OH", "length_ang": 1.738, "bond_order": 0.66, "charge": -0.99, "hydrogen_bonds_accepted": 0, "angle_from_the_leaving_atom": 109}, {"atoms": "Al6–O8", "group": "OH", "length_ang": 1.74, "bond_order": 0.66, "charge": -0.99, "hydrogen_bonds_accepted": 0, "angle_from_the_leaving_atom": 112}, {"atoms": "Al6–O9", "group": "OH", "length_ang": 1.78, "bond_order": 0.53, "charge": -0.9, "hydrogen_bonds_accepted": 1, "angle_from_the_leaving_atom": 97}], "highest_filled_eV": -10.886, "lowest_empty_eV": 0.419}, "etchant_with_its_waters": {"molecules": "NH₃ + 4 H₂O", "highest_filled_eV": -10.638, "imaginary_modes_counted_as_real_per_cm": ["34i"]}}, "mechanism": "hydrolysis, in which the metal's uptake of water isn't counted as a step of its own", "lowest_path_found": [{"point": "the reactants' complex", "molecules": "Al₂H₇O₇⁻ + NH₄⁺ + 4 H₂O", "free_energy_at_25_C_kJ_per_mol": {"ωB97M-V": -36.5, "PBE0-D3(BJ)": -43.5, "r²SCAN-D4": -45.7, "LC-ωPBE-D3(BJ)": -37.1, "ωB97M-V in C-PCM": -44.2}, "energy_without_thermal_terms_by_ωB97M-V_kJ_per_mol": -121.1, "centre": "Al6", "centre's_charge": 1.54, "centre's_neighbours": [{"atoms": "Al6–O5", "group": "OH(Al), which leaves", "length_ang": 1.811, "bond_order": 0.44, "charge": -0.92, "hydrogen_bonds_accepted": 0}, {"atoms": "Al6–O7", "group": "OH", "length_ang": 1.747, "bond_order": 0.66, "charge": -0.98, "hydrogen_bonds_accepted": 0, "angle_from_the_leaving_atom": 110}, {"atoms": "Al6–O8", "group": "OH", "length_ang": 1.774, "bond_order": 0.56, "charge": -0.91, "hydrogen_bonds_accepted": 2, "angle_from_the_leaving_atom": 103}, {"atoms": "Al6–O10", "group": "OH", "length_ang": 1.755, "bond_order": 0.6, "charge": -0.94, "hydrogen_bonds_accepted": 1, "angle_from_the_leaving_atom": 108}]}, {"point": "saddle 1", "what": "Between the two ends of its descents, Al6–O5 breaks.", "unstable_mode_per_cm": "115i", "that_mode_mostly_changes": ["O5–Al6"], "free_energy_at_25_C_kJ_per_mol": {"ωB97M-V": 1.8, "PBE0-D3(BJ)": -1.0, "r²SCAN-D4": -7.3, "LC-ωPBE-D3(BJ)": 3.4, "ωB97M-V in C-PCM": -9.3}, "energy_without_thermal_terms_by_ωB97M-V_kJ_per_mol": -85.3, "centre": "Al6", "centre's_charge": 1.51, "centre's_neighbours": [{"atoms": "Al6–O5", "group": "OH(Al), which leaves", "length_ang": 2.61, "bond_order": 0.14, "charge": -0.92, "hydrogen_bonds_accepted": 0}, {"atoms": "Al6–O7", "group": "OH", "length_ang": 1.786, "bond_order": 0.56, "charge": -0.94, "hydrogen_bonds_accepted": 1, "angle_from_the_leaving_atom": 178}, {"atoms": "Al6–O8", "group": "OH", "length_ang": 1.759, "bond_order": 0.61, "charge": -0.96, "hydrogen_bonds_accepted": 1, "angle_from_the_leaving_atom": 75}, {"atoms": "Al6–O9", "group": "OH₂", "length_ang": 1.846, "bond_order": 0.42, "charge": -0.75, "hydrogen_bonds_accepted": 0, "angle_from_the_leaving_atom": 81}, {"atoms": "Al6–O12", "group": "OH", "length_ang": 1.769, "bond_order": 0.58, "charge": -0.95, "hydrogen_bonds_accepted": 1, "angle_from_the_leaving_atom": 77}]}, {"point": "the products' complex", "molecules": "AlH₄O₄⁻ + AlH₅O₄ + NH₄⁺ + 3 H₂O", "free_energy_at_25_C_kJ_per_mol": {"ωB97M-V": -17.8, "PBE0-D3(BJ)": -28.2, "r²SCAN-D4": -30.0, "LC-ωPBE-D3(BJ)": -19.1, "ωB97M-V in C-PCM": -27.2}, "energy_without_thermal_terms_by_ωB97M-V_kJ_per_mol": -99.6, "centre": "Al6", "centre's_charge": 1.55, "centre's_neighbours": [{"atoms": "Al6–O5", "group": "OH(Al), which leaves", "length_ang": 3.804, "bond_order": 0, "charge": -0.92, "hydrogen_bonds_accepted": 2}, {"atoms": "Al6–O7", "group": "OH", "length_ang": 1.756, "bond_order": 0.61, "charge": -0.94, "hydrogen_bonds_accepted": 1}, {"atoms": "Al6–O8", "group": "OH", "length_ang": 1.752, "bond_order": 0.62, "charge": -0.95, "hydrogen_bonds_accepted": 1}, {"atoms": "Al6–O9", "group": "OH₂", "length_ang": 1.842, "bond_order": 0.42, "charge": -0.77, "hydrogen_bonds_accepted": 0}, {"atoms": "Al6–O12", "group": "OH", "length_ang": 1.749, "bond_order": 0.61, "charge": -0.98, "hydrogen_bonds_accepted": 1}], "imaginary_modes_counted_as_real_per_cm": ["19i"]}], "barrier": {"at_25_C_kJ_per_mol": {"ωB97M-V": 38.3, "PBE0-D3(BJ)": 42.6, "r²SCAN-D4": 38.4, "LC-ωPBE-D3(BJ)": 40.5, "ωB97M-V in C-PCM": 34.9}, "range_over_the_methods_kJ_per_mol": 7.7, "that_range_as_percent_of_ωB97M-V's_barrier": 20, "by_ωB97M-V_it_runs": "from the reactants' complex to saddle 1", "its_parts_by_ωB97M-V_kJ_per_mol": {"energy_in_a_vacuum": 13.5, "the_continuum": 22.3, "zero_point_energy": -1.0, "thermal_enthalpy": -3.0, "minus_T_times_entropy": 6.5}, "the_same_rise_by_the_structures'_B3LYP-D4_kJ_per_mol": 45.9}, "rates": [{"celsius": 25, "barrier_by_ωB97M-V_kJ_per_mol": 38.3, "log10_of_the_rate_per_second_with_1_mol_per_L_of_etchant": {"ωB97M-V": 6.1, "PBE0-D3(BJ)": 5.3, "r²SCAN-D4": 6.1, "LC-ωPBE-D3(BJ)": 5.7, "ωB97M-V in C-PCM": 6.7}}, {"celsius": 80, "barrier_by_ωB97M-V_kJ_per_mol": 39.3, "log10_of_the_rate_per_second_with_1_mol_per_L_of_etchant": {"ωB97M-V": 7.1, "PBE0-D3(BJ)": 6.4, "r²SCAN-D4": 7.0, "LC-ωPBE-D3(BJ)": 6.7, "ωB97M-V in C-PCM": 7.6}}], "net_reaction": {"about": "That bond's reaction with the neutral reagent, between separate molecules in the continuum with no explicit water, each at 1 mol/L but for water, which is pure. The form of [OH][Al]([OH])(<-[OH2])[O][Al]([OH])([OH])<-[OH2] that is used has OH(Al) and OH(Al)(Al) in place of the named form's O(Al)(Al) and OH₂(Al), since none was found that is clearly lower by ωB97M-V. Against eight measured equilibria, ωB97M-V's net reactions are 28 kJ/mol (109%) too favourable for the four in which HF replaces a borate's OH, and 6 (47%) off on average for the rest.", "smiles": "O + [OH][Al]([OH])(<-[OH2])[O][Al]([OH])([OH])<-[OH2] >> [OH][Al]([OH])([OH])<-[OH2] + [OH][Al]([OH])([OH])<-[OH2]", "free_energy_at_25_C_kJ_per_mol": {"ωB97M-V": 35.4, "PBE0-D3(BJ)": 43.2, "r²SCAN-D4": 42.8, "LC-ωPBE-D3(BJ)": 40.5, "CCSD(T)": 34.5, "ωB97M-V in C-PCM": 46.8}, "energy_without_thermal_terms_by_ωB97M-V_kJ_per_mol": 63.4}, "starts_in_the_search": 12745, "series": ["M(OH)₂(H₂O)–OM(OH)₂(H₂O), in which what changes is the element M", "Al(OH)₂(H₂O)–OAl(OH)₂(H₂O) with each etchant"], "structures_ang": {"the separate cluster": ["O 0.049 1.513 2.774", "Al 0.644 0.962 1.247", "O 1.900 2.035 0.735", "O 1.195 -0.788 1.272", "O -0.693 0.722 0.037", "Al -0.977 -0.508 -1.306", "O -2.682 -0.808 -1.462", "O -0.432 0.077 -2.851", "O -0.001 -1.826 -0.615", "H -0.659 1.019 3.208", "H 2.317 1.891 -0.125", "H 0.782 -1.362 0.474", "H 2.133 -1.009 1.392", "H -3.151 -1.209 -0.719", "H 0.498 0.324 -2.942", "H -1.387 1.401 0.088", "H 0.463 -2.435 -1.207"], "the reactants' complex": ["O 1.384 -0.007 -2.276", "Al 0.735 1.203 -1.173", "O -0.943 1.404 -1.667", "O 1.645 2.699 -1.039", "O 0.765 0.511 0.498", "Al -0.439 0.534 1.851", "O 0.379 0.646 3.390", "O -1.343 -0.972 1.604", "O 2.506 -1.431 0.900", "O -1.405 1.992 1.705", "N -2.201 -0.998 -1.068", "O 0.101 -2.363 -2.075", "O 0.302 -2.979 0.636", "O 0.244 4.104 0.945", "H 2.340 -0.150 -2.271", "H -1.416 2.165 -1.302", "H 1.758 3.229 -1.840", "H 0.299 -2.937 -2.829", "H 0.993 -0.061 3.627", "H -1.952 -1.253 2.301", "H -3.181 -1.162 -1.313", "H 1.782 -2.112 0.875", "H 0.622 -1.522 -2.214", "H -2.133 1.980 1.069", "H -2.051 -1.075 -0.036", "H -1.888 -0.039 -1.359", "H -1.581 -1.680 -1.543", "H 1.494 -0.164 0.654", "H 2.859 -1.459 1.802", "H 0.225 -2.860 -0.338", "H -0.321 -2.311 1.013", "H -0.362 3.382 1.235", "H 0.783 3.682 0.239"], "saddle 1": ["O -1.747 -2.599 3.118", "Al -1.059 -1.812 1.710", "O -1.594 -2.683 0.268", "O 0.720 -1.657 1.802", "O -1.470 -0.114 1.466", "Al 0.006 1.667 0.259", "O 0.965 2.907 -0.598", "O -0.080 2.221 1.927", "O 1.133 0.213 0.104", "O 1.485 -0.503 -2.416", "N -1.342 -1.018 -1.936", "O -1.399 1.526 -0.807", "O 1.601 2.099 -3.065", "O 1.621 0.474 3.412", "H -1.471 -2.281 3.988", "H -1.468 -3.640 0.213", "H 1.272 -2.451 1.792", "H 1.134 1.177 2.928", "H 1.755 3.237 -0.148", "H -0.769 1.721 2.392", "H 1.047 -0.581 0.739", "H 1.333 -0.125 -0.818", "H 1.564 0.423 -2.778", "H 2.293 -0.969 -2.679", "H -0.379 -1.067 -2.308", "H -1.457 -1.722 -1.163", "H -2.017 -1.198 -2.684", "H -2.378 0.092 1.214", "H -1.473 -0.050 -1.545", "H 1.358 2.452 -2.160", "H 0.901 2.410 -3.659", "H -1.433 2.193 -1.507", "H 1.349 -0.342 2.938"], "the products' complex": ["O -1.334 -3.169 2.919", "Al -1.081 -2.038 1.600", "O -1.337 -2.734 -0.008", "O 0.611 -1.497 1.711", "O -2.095 -0.586 1.681", "Al 0.429 1.835 0.185", "O 1.020 2.822 -1.142", "O 0.550 2.549 1.781", "O 1.487 0.329 0.197", "O 1.919 -0.620 -2.244", "N -0.960 -0.829 -1.966", "O -1.207 1.318 -0.154", "O 2.127 1.811 -3.352", "O -1.121 1.219 3.548", "H -2.218 -3.543 3.036", "H -0.914 -3.582 -0.197", "H 0.975 -1.365 2.597", "H -1.512 0.557 2.932", "H 1.377 3.696 -0.934", "H 1.427 2.744 2.136", "H 1.150 -0.438 0.814", "H 1.721 -0.074 -0.691", "H 2.079 0.216 -2.762", "H 2.657 -1.218 -2.439", "H 0.030 -0.862 -2.264", "H -1.141 -1.630 -1.304", "H -1.580 -0.879 -2.779", "H -3.055 -0.700 1.699", "H -1.116 0.059 -1.431", "H 1.694 2.240 -2.560", "H 1.512 1.952 -4.088", "H -1.591 0.694 0.505", "H -0.501 1.726 2.973"]}, "run_times": ["search by a learned potential (OrbMol-v2) plus a model of solvation (33 atoms): 1,069 s on 32 vCPUs (AMD EPYC).", "convergence of saddles, with the descents to their ends, by B3LYP-D4 in C-PCM water, in PySCF (33 atoms): 758 s on 16 vCPUs (AMD EPYC).", "relaxation of the lowest candidates by B3LYP-D4 in C-PCM water, in PySCF, 2 runs (33 atoms): 380 to 529 s each on 16 vCPUs (AMD EPYC).", "search by a learned potential (OrbMol-v2) plus a model of solvation, 7 runs (16 to 33 atoms): 77 to 1,268 s each on 16 vCPUs (AMD EPYC, Intel Xeon).", "vibrations by B3LYP-D4 in C-PCM water, in PySCF, 3 runs (33 atoms): 865 to 1,031 s each on 32 vCPUs (AMD EPYC).", "def2-TZVPD single points in PySCF, in four functionals in SMD water, and in ωB97M-V also in C-PCM and a vacuum, 3 runs (33 atoms): 681 to 1,136 s each on 8 vCPUs (AMD EPYC, Intel Xeon).", "relaxation of the lowest candidates by B3LYP-D4 in C-PCM water, in PySCF, 2 runs (17 atoms): 181 to 202 s each on 8 vCPUs (AMD EPYC, Intel Xeon).", "vibrations by B3LYP-D4 in C-PCM water, in PySCF, 2 runs (17 atoms): 223 to 370 s each on 16 vCPUs (AMD EPYC).", "def2-TZVPD single points in PySCF, in four functionals in SMD water, and in ωB97M-V also in C-PCM and a vacuum, 6 runs (3 to 17 atoms): 18 to 396 s each on 4 vCPUs (AMD EPYC).", "relaxation of the lowest candidates by B3LYP-D4 in C-PCM water, in PySCF, 7 runs (3 to 16 atoms): 17 to 155 s each on 4 vCPUs (AMD EPYC).", "vibrations by B3LYP-D4 in C-PCM water, in PySCF, 4 runs (3 to 16 atoms): 7 to 268 s each on 4 vCPUs (AMD EPYC).", "search by a learned potential (OrbMol-v2) plus a model of solvation, 2 runs (3 to 10 atoms): 10 to 229 s each on 4 vCPUs (AMD EPYC)."]}